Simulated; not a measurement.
{"formula": "La8Y6Mg", "space_group": "R-3", "property": "orbital make-up of the electronic states", "method": {"name": "r²SCAN, with Löwdin's projections of the states", "program": "our DFT code", "known_error": "In our tests on 61 crystals, our DFT code and VASP agreed within 0.05 eV on a centre and 1 point on a share nine times in ten, but another choice of orbitals often changes a share by 10 to 60% of itself, and typically moves a centre by 0.1 eV, or by 0.3 for an early metal's d and 0.7 for a metal's p."}, "notes": ["Our DFT code projects the states on free atoms' orbitals, made orthogonal by Löwdin's method, and our own script averages over energy, so counts and shares are approximate.", "The remaining notes are on the crystal's structure and ground state.", "r²SCAN can give a metal moments that are too large, or that the real one lacks, and can choose the wrong order."], "caution": "Some of these results are doubtful; see the notes after them.", "values": {"filled_shells": null, "shares_at_the_fermi_level_percent": null}, "structure": {"cell": {"a": 6.386, "c": 44.786}, "sites": [["La", "6c", 0, 0, 0.3333], ["La", "18f", 0.0001, 0.3336, 0.132], ["Y", "18f", 0.0005, 0.3277, 0.9345], ["Mg", "3a", 0, 0, 0]], "relaxed_in": "r²SCAN", "starting_structure": "a calculated one from the Alexandria database"}, "ground_state": {"method": "r²SCAN", "program": "our DFT code", "energy_above_hull_meV_per_atom": 63, "magnetic_order": "ferrimagnetic", "kind_of_order_is_decided_in_this_method": false}, "notes_on_the_results": {"notes": ["A run for this analysis departs from the ground state's: a moment differs by 0.20 μB. So one of the two isn't converged, or they are in different states. For that reason its figures, which follow, don't count as the crystal's values. Filled states per atom, of the shells that this analysis covers, with their centre, and in brackets their mean energies around the 10% and the 90% mark: La 5d, 2.4 electrons at −0.89 eV (−1.88 to −0.16); La 4f, 0.1 electrons at −0.50 eV (−1.33 to −0.07); Y 4d, 1.9 electrons at −0.77 eV (−1.83 to −0.14). Energies are from the Fermi level, and states are counted down to −12 eV, or −17 for La 5d and Y 4d. A shell may have gaps between its marks, and a little weight in a distant band can pull either one far out. The d shells of La and Y are wide enough to take in part of their neighbours' states, so their counts can be too high. The f shell of La is empty in the free atom, so what is counted in it is mixed in from other states, and depends much on the projection.", "A run for this analysis departs from the ground state's: a moment differs by 0.20 μB. So one of the two isn't converged, or they are in different states. For that reason its figures, which follow, don't count as the crystal's values. States at the Fermi level, per eV and per atom of each element: La 5d 1.099, La 4f 0.111 and Y 4d 0.971. So the states there are 51% La 5d, 5% La 4f, 34% Y 4d and 11% in other orbitals. The d shells of La and Y are wide enough to take in part of their neighbours' states, so their shares can be too high. The f shell of La is empty in the free atom, so its share depends much on the projection. All the states, of both spins, per eV and atom: 1.159 at the Fermi level. Below it they average 1.645 over 0.3 eV and 1.381 over 1.5 eV, and above it 1.529 and 1.587. Within 1.5 eV of the Fermi level, and averaged over about 0.1 eV, that density is highest (1.88) at +1.10 eV. It is lowest (1.03) at the lower end of that range.", "The remaining notes are on the crystal's structure and ground state.", "The magnetic order is undecided, since the runs disagree on how the lowest states rank."]}, "run_times": {"this_property": ["Our DFT code, r²SCAN single point with density of states, 4 runs (15 atoms, 12×12×12 k-mesh for the density of states, spin-polarised): from 10 min (7×7×7 k-mesh) to 26 min (10×10×10 k-mesh) on 16 vCPUs, summing to 68 min."]}}